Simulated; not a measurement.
{"formula": "Cs2RbInP2", "space_group": "Ibam", "property": "Bader charges", "method": {"name": "r²SCAN+rVV10, with Bader's analysis of the density", "program": "our DFT code", "known_error": "In our tests on over 100 crystals, our DFT code's and VASP's mean charges of an element differed by 0.01 e in the median, and by about 0.3 e at most, in perchlorates, where our DFT code's match a calculation with all the electrons."}, "notes": ["A Bader charge is not an oxidation state: in a salt it's usually smaller, and in an alloy it also counts how the atoms share the space.", "Our own script averages the atoms' charges, and gives any maximum of the density on a bond between two like atoms of a non-metal or metalloid to those atoms.", "The remaining notes are on the crystal's structure and ground state.", "The gap in r²SCAN+rVV10 is typically 20 to 30% too narrow, by our tests."], "structure": {"cell": {"a": 7.793, "b": 15.658, "c": 6.931}, "sites": [["Cs", "8j", 0.2345, 0.3218, 0], ["Rb", "4a", 0, 0, 0.25], ["In", "4b", 0.5, 0, 0.25], ["P", "8j", 0.1808, 0.5909, 0]], "relaxed_in": "r²SCAN+rVV10", "starting_structure": "a calculated one from the Alexandria database"}, "values": {"mean_charges_e": {"Cs": 0.7, "Rb": 0.71, "In": 0.77, "P": -1.44}, "mean_basin_volumes_Å3": {"Cs": 41.5, "Rb": 27.0, "In": 20.8, "P": 39.9}}, "ground_state": {"method": "r²SCAN+rVV10", "program": "our DFT code", "energy_above_hull_meV_per_atom": 0, "magnetic_order": "none"}, "run_times": {"this_property": ["Our DFT code, r²SCAN+rVV10 single point with Bader charges (12 atoms, 96 k-points): 48 s on 4 vCPUs (Intel Xeon)."]}}